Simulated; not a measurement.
{"title": "Electromigration barriers: the Ta vacancy on Al3Ta(112)", "crystal": {"formula": "Al3Ta", "structure": "D022", "space group": "I4/mmm (139)", "r²SCAN conventional cell's edges in Å, and its angles": [3.835, 3.835, 8.504, 90.0, 90.0, 90.0]}, "face": "An ideal cut, bare and relaxed, with no search for a reconstruction or segregation. It has Al and Ta outermost. Of the 5 densest lattice planes that were compared, this has the lowest r²SCAN surface energy, as the mean of a cut's two sides.", "method": "Plane-wave PAW DFT, in a periodic slab of 80 atoms, 9.4 Å thick, with its lowest layers held, about 15 Å of vacuum and a dipole correction, at the perfect crystal's lattice at 0 K, with no spin–orbit coupling or zero-point energy. The learned potential PET-MAD proposed the starting structures, and gives none of the values. Structures and vibrations are r²SCAN's, without spin, with 0.25 eV of Gaussian smearing and k-points about 0.19 Å⁻¹ apart. Energies are single points on an interpolated mesh that is twice as fine, extrapolated from 0.15 eV of smearing to none, each with a search for lower electronic and magnetic states at 0.29 Å⁻¹. PBEsol and RPBE take those structures, scaled to their own volumes of the crystal. The smooth cutoff's middle is 360 eV in r²SCAN and 360 eV in the others.", "lab_check": "This method missed its lab check. The main method differed from 11 measured barriers of a metal's own adatom, on faces of Al, Cu, Ir, Rh and W, by 22% on average (9 too high), and gave no value for 1 more. Our limit for passing is 20%. Vacancies, formation energies and compounds' faces are unchecked.", "our_tests": "In r²SCAN, on pure metals, larger slabs moved 47 defects' easiest barriers on average by 5% of their mean size (0.29 eV at most, and 8 by over 10%), their formation energies by 10% (0.22 eV, and 22), and 39 activation energies by 4% (0.28 eV, and 7). Denser k-points moved barriers and activation energies by under 1% on average, and δD's prefactor by up to twofold. Compounds' faces weren't tested so. A search can miss a lower form or route. ", "about": "As this defect travels it carries 1 Ta atom the other way. A migration barrier is the highest saddle of the lowest route found on which the defect advances without end, over the lowest form that has the same atoms, which needn't lie on that route. How much it carries depends on its number too, so the activation energy adds its formation energy, with atoms taken from or given to the bulk. That is an effective energy at 300 °C, with the chemical potentials that the bulk's single defects set at the exact composition. δD is its number per area in equilibrium, with its vibrations' entropy, times its diffusion coefficient and an atom's volume, on a terrace with no steps or thermal expansion. Neither δD nor the activation energy is given where it forms for under 0.15 eV in this slab, since a face with so cheap a defect wouldn't stay as it was cut. Rates are from classical harmonic transition-state theory, with the forms in equilibrium with each other, and are poor for barriers under about 0.15 eV. All methods use r²SCAN's vibrations of all the free atoms, in which any mode under 0.6 THz counts as that, but for a saddle's unstable one. Diffusion is that of a walk on the listed hops. A hop with no prefactor of its own takes that of r²SCAN's limiting one, and a form with no vibrations of its own takes the entropy of r²SCAN's lowest. The walk's count of parallel paths can be threefold off. The temperatures stand for a working chip, an accelerated test and the hottest step in making its wiring, at zero pressure. The current's force isn't calculated here. Lengths are in Å, volumes in Å³, charges in e and moments in μB. Bader charges are rough, and are left out where the program found their basins unstable.", "search": {"about": "The potential tried hops of near atoms of either element into an empty site, and of two in a chain where one alone fell back. The defect had to stay within about 5 Å across, with at most three further misplaced atoms or empty sites, and no deeper than 1.6 Å. It sought no saddle over 7 eV. r²SCAN screened the likely hops by single points, and refined the lowest routes by climbing-image elastic bands.", "on the potential": {"forms": 6, "elastic bands": 51}, "in r²SCAN": {"single points": 3, "relaxations": 3, "elastic bands": 4}}, "supercell": [[10.0868, 5.4239, 0.0], [0.0, 10.8478, 0.0], [0.0, 0.0, 24.0]], "top layers of the clean face, in r²SCAN": {"Al": {"mean Bader charge": 0.23}, "Ta": {"mean Bader charge": -1.21}}, "forms, with energies over each method's lowest": [{"form": 1, "energy, eV": {"r²SCAN": 0.0, "PBEsol": 0.0, "RPBE": 0.0}, "in r²SCAN": {"parts": [{"part": "Ta vacancy", "site's depth under the top": 0.3, "neighbours": {"Al": "1 at 2.49, 2 at 2.73, 2 at 2.80, 2 at 2.94, 2 at 2.97"}, "neighbours in the perfect cell": {"Al": "1 at 2.64, 2 at 2.73, 2 at 2.78, 2 at 2.80, 2 at 2.89"}, "neighbours' mean Bader charges": {"Al": 0.17}}], "structure": {"elements, in order": "Al24Ta8Al36Ta11", "positions": [[4.2537, 2.7119, 6.5], [1.732, 1.356, 6.5], [1.732, 4.0679, 6.5], [0.6686, 10.8478, 8.7865], [3.1903, 4.0679, 8.7865], [3.1903, 12.2037, 8.7865], [4.2537, 8.1358, 6.5], [1.732, 6.7799, 6.5], [1.732, 9.4918, 6.5], [0.6686, 5.4239, 8.7865], [3.1903, 9.4918, 8.7865], [3.1903, 6.7799, 8.7865], [9.2971, 8.1358, 6.5], [6.7754, 6.7799, 6.5], [6.7754, 9.4918, 6.5], [5.712, 5.4239, 8.7865], [8.2337, 9.4918, 8.7865], [8.2337, 6.7799, 8.7865], [9.2971, 13.5597, 6.5], [6.7754, 12.2037, 6.5], [6.7754, 4.0679, 6.5], [5.712, 10.8478, 8.7865], [8.2337, 14.9156, 8.7865], [8.2337, 12.2037, 8.7865], [4.2537, 10.8478, 6.5], [0.6686, 2.7119, 8.7865], [4.2537, 5.4239, 6.5], [0.6686, 8.1358, 8.7865], [9.2971, 5.4239, 6.5], [5.712, 8.1358, 8.7865], [9.2971, 10.8478, 6.5], [5.712, 13.5597, 8.7865], [2.0875, 2.7098, 11.0888], [4.6252, 12.1975, 11.0956], [4.6183, 4.0643, 11.0676], [3.4678, 10.8483, 13.4055], [1.0221, 4.087, 13.3759], [1.0306, 1.3833, 13.3951], [10.2471, 8.1401, 15.7131], [2.5664, 12.1913, 15.741], [2.5248, 4.1173, 15.6875], [2.0873, 8.1381, 11.0888], [4.6184, 6.7839, 11.0677], [4.6253, 9.4984, 11.0955], [3.5222, 5.4245, 13.3387], [1.0305, 9.4652, 13.3949], [1.0219, 6.7613, 13.3755], [10.2473, 13.5574, 15.7127], [2.5245, 6.7319, 15.6871], [2.5668, 9.506, 15.7407], [7.146, 8.1336, 11.0952], [9.6631, 6.77, 11.0965], [9.6653, 9.4933, 11.0843], [8.6553, 5.4246, 13.486], [6.0515, 9.484, 13.4083], [6.0392, 6.7708, 13.333], [4.9898, 8.1463, 15.8889], [7.3929, 6.7688, 15.5844], [7.552, 9.5396, 15.7187], [7.1457, 13.5626, 11.0955], [9.6651, 12.2029, 11.0843], [9.6629, 14.9262, 11.0965], [8.5384, 10.8483, 13.3778], [6.039, 4.0783, 13.3331], [6.0515, 12.2127, 13.4079], [4.989, 2.7043, 15.8901], [7.5518, 12.1581, 15.7184], [7.3925, 4.0821, 15.5843], [2.0928, 10.8478, 11.0943], [3.5416, 2.7063, 13.3681], [2.0994, 5.424, 11.0639], [3.5414, 8.1426, 13.368], [10.0283, 10.8484, 15.5413], [7.1582, 5.4242, 11.0799], [8.5844, 8.1116, 13.4166], [4.9823, 5.4255, 15.5311], [7.1451, 10.8481, 11.0833], [8.5843, 13.5853, 13.4169], [4.9624, 10.8492, 15.5691]]}}}, {"form": 2, "energy, eV": {"r²SCAN": 2.05, "PBEsol": 1.86, "RPBE": 1.78}, "in r²SCAN": {"parts": [{"part": "Ta vacancy", "site's depth under the top": 0.3}, {"part": "Al on Ta's site", "site's depth under the top": 0.3}, {"part": "Ta on Al's site", "site's depth under the top": 0.2}], "the parts' distances from each other, from an antisite's lattice site": [5.04, 2.8, 2.89]}}], "hops, with energies likewise": [{"hop": 1, "from form": 1, "to form": 2, "moves": ["Ta goes 2.79 Å, from Ta's site to Al's site", "Al goes 2.77 Å, from Al's site to Ta's site"], "saddle, eV": {"r²SCAN": 3.22, "PBEsol": 2.94, "RPBE": 2.82}}, {"hop": 2, "from form": 1, "to form": 1, "moves": ["Ta goes 5.02 Å, from Ta's site to Ta's site", "Al swings aside and back", "Al swings aside and back"], "saddle, eV": {"r²SCAN": 5.83, "PBEsol": 5.8, "RPBE": 5.3}, "r²SCAN Vineyard prefactor from form 1, THz": 1400.0}], "directions": {"along [11-1]": {"the hops in one period of r²SCAN's route, each in some orientation and sense": [2], "limiting hop": {"r²SCAN": 2, "PBEsol": 2, "RPBE": 2}, "migration barrier, eV": {"r²SCAN": 5.83, "PBEsol": 5.8, "RPBE": 5.3, "spread": "0.53 eV, or 9% of their mean size"}, "activation energy, with its formation, eV": {"r²SCAN": 6.05, "RPBE": 5.52, "spread": "0.52 eV, or 9% of their mean size"}, "rates": {"r²SCAN unstable mode, i THz": 1.6, "r²SCAN Vineyard prefactor from form 1, in the fixed cell, THz": 1400.0, "log10 of the passages over one such saddle each way, per second, over the number of defects in the lowest form": {"100 °C": {"r²SCAN": -63.6, "PBEsol": -63.1, "RPBE": -56.4, "spread": 7.2}, "300 °C": {"r²SCAN": -36.1, "PBEsol": -35.8, "RPBE": -31.4, "spread": 4.7}, "400 °C": {"r²SCAN": -28.5, "PBEsol": -28.2, "RPBE": -24.5, "spread": 4.0}}}, "log10 of the defect's own diffusion coefficient at 300 °C, in cm²/s": {"r²SCAN": -50.7, "PBEsol": -50.4, "RPBE": -46.0}, "log10 of δD, in cm³/s": {"100 °C": {"r²SCAN": -88.9, "RPBE": -81.9, "spread": 7.0}, "300 °C": {"r²SCAN": -60.4, "RPBE": -55.8, "spread": 4.6}, "400 °C": {"r²SCAN": -52.5, "RPBE": -48.6, "spread": 3.9}}, "limiting saddle, in r²SCAN": {"moving atoms": [{"element": "Ta", "off the straight line": 2.53, "neighbours": {"Al": "1 at 2.42, 1 at 2.58, 1 at 2.86"}, "moment": 1.98}, {"element": "Al", "off the straight line": 0.03, "neighbours": {"Al": "1 at 2.65, 1 at 2.66, 1 at 2.70, 1 at 2.73, 1 at 2.79, 1 at 3.10", "Ta": "1 at 2.79, 1 at 2.83"}}, {"element": "Al", "off the straight line": 0.02, "neighbours": {"Al": "2 at 2.67, 1 at 2.83, 1 at 2.84, 1 at 2.91, 1 at 2.93", "Ta": "1 at 2.72, 1 at 2.91"}}], "structure": {"elements, in order": "Al24Ta8Al36Ta11", "positions": [[4.2537, 2.7119, 6.5], [1.732, 1.356, 6.5], [1.732, 4.0679, 6.5], [0.6686, 10.8478, 8.7865], [3.1903, 4.0679, 8.7865], [3.1903, 12.2037, 8.7865], [4.2537, 8.1358, 6.5], [1.732, 6.7799, 6.5], [1.732, 9.4918, 6.5], [0.6686, 5.4239, 8.7865], [3.1903, 9.4918, 8.7865], [3.1903, 6.7799, 8.7865], [9.2971, 8.1358, 6.5], [6.7754, 6.7799, 6.5], [6.7754, 9.4918, 6.5], [5.712, 5.4239, 8.7865], [8.2337, 9.4918, 8.7865], [8.2337, 6.7799, 8.7865], [9.2971, 13.5597, 6.5], [6.7754, 12.2037, 6.5], [6.7754, 4.0679, 6.5], [5.712, 10.8478, 8.7865], [8.2337, 14.9156, 8.7865], [8.2337, 12.2037, 8.7865], [4.2537, 10.8478, 6.5], [0.6686, 2.7119, 8.7865], [4.2537, 5.4239, 6.5], [0.6686, 8.1358, 8.7865], [9.2971, 5.4239, 6.5], [5.712, 8.1358, 8.7865], [9.2971, 10.8478, 6.5], [5.712, 13.5597, 8.7865], [2.0939, 2.7155, 11.0836], [4.6346, 12.1979, 11.1084], [4.6186, 4.0689, 11.0869], [3.4567, 10.8466, 13.4262], [0.9989, 4.0912, 13.3314], [1.0071, 1.4045, 13.4237], [10.052, 8.0755, 15.7608], [2.5006, 12.1629, 15.757], [2.3241, 4.037, 15.6205], [2.0992, 8.1307, 11.0872], [4.6204, 6.7722, 11.0962], [4.6236, 9.4937, 11.0935], [3.6396, 5.407, 13.4636], [1.0286, 9.4505, 13.4117], [1.0064, 6.7429, 13.3218], [10.205, 13.5409, 15.7532], [2.3916, 6.7387, 15.5793], [2.6076, 9.4581, 15.7753], [7.1265, 8.1371, 11.0968], [9.6607, 6.7867, 11.0868], [9.6589, 9.4934, 11.0732], [8.6556, 5.467, 13.3856], [6.0462, 9.5206, 13.3985], [6.0867, 6.805, 13.3968], [5.1384, 8.1659, 15.7172], [7.3732, 6.6373, 15.8632], [7.5391, 9.5812, 15.726], [7.1273, 13.5609, 11.0744], [9.669, 12.2037, 11.0576], [9.6683, 14.9268, 11.0814], [8.5346, 10.8589, 13.3722], [6.0905, 4.0346, 13.3866], [6.0801, 12.214, 13.456], [4.8636, 2.8072, 15.7693], [7.5615, 12.3335, 15.9423], [7.9514, 4.0949, 15.4525], [2.0907, 10.8483, 11.1157], [3.5293, 2.7222, 13.3702], [2.1188, 5.4214, 11.0725], [3.5489, 8.1062, 13.3856], [10.0281, 10.8349, 15.5307], [7.14, 5.4241, 11.1003], [8.5625, 8.1414, 13.3828], [6.6089, 3.7338, 17.4308], [7.1444, 10.8505, 11.0813], [8.616, 13.5666, 13.3124], [4.9447, 10.8741, 15.5783]]}}}, "across [11-1]": "The search found no route that advances without end."}, "for reference, copper's vacancy on (111), calculated alike": {"migration barrier, eV": {"r²SCAN": 0.74, "PBEsol": 0.75, "RPBE": 0.63}, "activation energy, with its formation, eV": {"r²SCAN": 1.61, "PBEsol": 1.68, "RPBE": 1.35}}, "doubts": ["Some of these results are doubtful; see the notes after them."], "notes_on_the_results": {"doubts": ["The search found other magnetic states, lower by up to 0.14 eV in r²SCAN and 0.06 eV in RPBE. Their energies are used, but their structures weren't relaxed again. r²SCAN tends to overstate metals' magnetism."]}, "run_times": ["r²SCAN relaxation of the crystal, and its stresses in each functional, in the DFT code (4 atoms): 84 s on 16 vCPUs (AMD EPYC).", "r²SCAN relaxation of the clean face in the DFT code (20 atoms): 21 s on 16 vCPUs (AMD EPYC).", "r²SCAN relaxation (80 atoms): 11 s on one H100.", "r²SCAN single point, with a search for lower electronic states, in the DFT code (80 atoms): 20 s on one H100.", "PBEsol single point, with a search for lower electronic states, in the DFT code (80 atoms): 14 s on one H100.", "RPBE single point, with a search for lower electronic states, in the DFT code (80 atoms): 16 s on one H100.", "r²SCAN vibrations in the DFT code (80 atoms): 50 s on one H100.", "search for forms and paths on a learned potential, 2 runs (79 atoms): 419 to 698 s each on 16 vCPUs (AMD EPYC, Intel Xeon).", "r²SCAN single points on proposed structures in the DFT code (79 atoms): 104 s on 16 vCPUs (AMD EPYC).", "r²SCAN relaxation, 3 runs (79 atoms): 76 to 86 s each on 16 vCPUs (AMD EPYC, Intel Xeon 6975P-C).", "r²SCAN climbing-image elastic band in the DFT code, 2 runs (79 atoms): 1,885 to 1,985 s each on 16 vCPUs (Intel Xeon).", "r²SCAN climbing-image elastic band in the DFT code, 2 runs (79 atoms): 37 to 135 s each on one H100.", "r²SCAN single point, with a search for lower electronic states, in the DFT code, 4 runs (79 atoms): 265 to 835 s each on 16 vCPUs (AMD EPYC, Intel Xeon).", "PBEsol single point, with a search for lower electronic states, in the DFT code, 4 runs (79 atoms): 135 to 703 s each on 16 vCPUs (Intel Xeon).", "RPBE single point, with a search for lower electronic states, in the DFT code, 4 runs (79 atoms): 154 to 580 s each on 16 vCPUs (Intel Xeon).", "r²SCAN vibrations, for some of the atoms, in the DFT code (79 atoms): 96 s on one H100.", "r²SCAN vibrations, for some of the atoms, in the DFT code, 4 runs (79 atoms): 2,081 to 4,629 s each on 16 vCPUs (AMD EPYC, Intel Xeon)."]}